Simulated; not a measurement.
{"what": "The passage of one Cu atom through monolayer 1H-MoS₂ with one S vacancy in the upper face.", "series": ["Metals through monolayer 1H-MoS₂ with one S vacancy in the upper face (the metal changes)", "Cu through monolayer 1H-MoS₂ with one S vacancy in the upper face, under biaxial tension (the strain changes)", "Cu through openings in monolayer 1H-MoS₂ (the opening changes)", "Cu through sheets with one chalcogen vacancy in the upper face (the sheet changes)"], "method": "Plane-wave PAW DFT in our DFT code, with a smooth cutoff about 450 eV, Gaussian smearing of 0.01 eV, a dipole correction and a search for lower electronic states at each minimum and top. Structures, and every value that names no other method, are from r²SCAN+rVV10 on Γ alone, at its own lattice constant. The values of HSE06+rVV10, rev-vdW-DF2, RPBE are single points at those structures, and not their own minima or saddles. HSE06's rVV10 has our DFT code's own fitted damping. RPBE has no dispersion. Each value under energies includes the change that r²SCAN+rVV10 gave on a Γ-centred 3×3 k-mesh. The periodic cell is neutral, with one guest, and the sheet free-standing, with no substrate, metal film or field. Energies are static, with no zero-point or thermal terms, and with collinear spin and no spin–orbit coupling.", "search": "The learned potential PET-MAD-S 1.6 proposed the structures: it dropped the atom on up to ten spots of each face (or of one, where they're alike) and put it at 16 random places in the sheet, all within 2.4 Å of the defect's middle, and relaxed 14 ways through, of which 3 had their minima relaxed in DFT. The minima and tops given here were then relaxed in r²SCAN+rVV10, with every atom free and the cell fixed, the tops by a climbing elastic band. The atom was also dropped into the widest channel in r²SCAN+rVV10 itself. The path is the lowest over all those hops, which may be joined through copies by symmetry. Hops that looked far lower than the highest weren't climbed. No path was tried on which the atom stays behind in place of one of the sheet's, so a lower route may exist.", "lab_check": "The barriers are unchecked, as we found no measured one for a metal's passage through a known opening. Against related measurements, mostly on supported sheets or bulk crystals, r²SCAN+rVV10 missed two of our marks. Taking a top under the free atom's energy plus 0.3 eV as passable, it gave 4 of 5 reported outcomes (3 of them inferred with DFT's help), but not the only one that was blocked, Au at bilayer silica. For K on graphene it gave a binding 46% (0.46 eV) stronger, and a height just over 7% lower, than those on graphite, against marks of 25% and 7%. It met our marks on 6 bond lengths in graphene's holes (1.2% off on average; 4 are EXAFS fits of N-doped carbon powders) and on adatoms' sites and magnetism (5 of 6 right, but not Co's site).", "known_errors": "The search can miss a lower path or minimum. A second one, with other random starts and twice the effort, moved 5 of 58 random cases' barriers by over 0.1 eV: one down by 0.4 eV (53%), and four up by 8 to 14%. Another learned potential led DFT to a barrier over 0.1 eV lower in 2 of 27 (by 4 to 5%), and to such a deeper minimum in 1 of 28 (by 7% of its binding). Cells about twice as large moved 10 barriers by 0.05 eV on average (1.5% of their mean, but 45% of the smallest), and their binding energies by up to 7%, though the cases that depend most on the k-mesh weren't among them. In 4 cases VASP, on the same structures, differed by up to 0.02 eV in the barrier (at most 8%) and up to 0.13 eV in the binding energy (29% of that one).", "definitions": "A minimum counts if the guest has pulled none of the sheet's atoms from its place and lies within 3.2 Å of the defect's axis, or else only where no other was found. A landing is the lowest such one that an atom dropped from that side relaxed into, which can lie within the sheet, or at which the proposed paths stopped at over 2.1 Å from the middle on that side, if the way from there has the same top. A barrier is the path's top over that landing, so it leaves out the energy to get away again afterwards. The binding energy is the free atom's and the empty sheet's, less that of the deepest minimum that counts, which needn't lie on the path. A height is over the sheet's middle plane, as that lies about the atom. The solid metal is fcc Cu.", "empty_sheet": {"cell": "Mo27S53", "unstrained_lattice_constant_A": 3.172, "faces_are_alike": false, "widest_straight_channel_radius_to_the_nuclei_A": 1.76, "cell_moment_muB": {"r²SCAN+rVV10": 0.0, "HSE06+rVV10": 0.0, "rev-vdW-DF2": 0.0, "RPBE": 0.0}, "highest_filled_and_lowest_empty_level_from_the_upper_vacuum_eV": {"r²SCAN+rVV10": [-6.08, -4.83], "HSE06+rVV10": [-6.37, -4.65]}, "about": "This is the lowest form that was found from starts near the plain cut. One whose atoms have hopped to other sites could be lower.", "largest_move_as_the_opening_relaxed_A": 0.1}, "free_atom_moment_muB": {"r²SCAN+rVV10": 1.0, "HSE06+rVV10": 1.0, "rev-vdW-DF2": 1.0, "RPBE": 1.0}, "energies": {"barrier_from_above_eV": {"r²SCAN+rVV10": 4.88, "HSE06+rVV10": 5.11, "rev-vdW-DF2": 4.99, "RPBE": 5.24}, "barrier_from_below_eV": {"r²SCAN+rVV10": 3.93, "HSE06+rVV10": 4.14, "rev-vdW-DF2": 3.89, "RPBE": 4.23}, "binding_energy_eV": {"r²SCAN+rVV10": 3.3, "HSE06+rVV10": 3.1, "rev-vdW-DF2": 2.88, "RPBE": 2.24}, "top_over_the_free_atom_eV": {"r²SCAN+rVV10": 1.58, "HSE06+rVV10": 2.01, "rev-vdW-DF2": 2.11, "RPBE": 3.01}, "deepest_minimum_over_the_solid_metal_eV": {"r²SCAN+rVV10": 0.83}, "top_over_the_solid_metal_eV": {"r²SCAN+rVV10": 5.71}, "deepest_minimum_over_an_adatom_on_the_perfect_sheet_eV": {"r²SCAN+rVV10": -1.52, "HSE06+rVV10": -1.73, "rev-vdW-DF2": -1.52, "RPBE": -1.46}, "top_over_an_adatom_on_the_perfect_sheet_eV": {"r²SCAN+rVV10": 3.36, "HSE06+rVV10": 3.38, "rev-vdW-DF2": 3.47, "RPBE": 3.78}}, "agreement": {"barrier_from_above": "The 4 functionals span 0.36 eV (7% of r²SCAN+rVV10's value), and agree on the sign.", "binding_energy": "The 4 functionals span 1.06 eV (32% of r²SCAN+rVV10's value), and agree on the sign.", "top_over_the_free_atom": "The 4 functionals span 1.43 eV (91% of r²SCAN+rVV10's value), and agree on the sign."}, "rates": {"about": "log₁₀ of the passages a second of an atom at the upper landing, by Arrhenius's law with an assumed, and not calculated, attempt frequency of 10¹³ per second. It leaves out getting away on the far side, and the atom's leaving by easier ways.", "at_100_C": {"r²SCAN+rVV10": -52.9, "HSE06+rVV10": -56.0, "rev-vdW-DF2": -54.4, "RPBE": -57.8, "spread_in_decades": 4.9}, "at_400_C": {"r²SCAN+rVV10": -23.5, "HSE06+rVV10": -25.3, "rev-vdW-DF2": -24.4, "RPBE": -26.2, "spread_in_decades": 2.7}}, "landing_from_above": {"height_A": 1.81, "nearest_neighbours_A": {"Mo": [2.59, 2.59, 2.6]}, "guest_hirshfeld_moment_muB": 0.11, "guest_bader_charge_e": 0.11, "largest_move_of_a_sheet_atom_A": 0.1, "cell_moment_muB": {"r²SCAN+rVV10": 1.0, "HSE06+rVV10": 1.0, "rev-vdW-DF2": 1.0, "RPBE": 1.0}, "highest_filled_and_lowest_empty_level_from_the_upper_vacuum_eV": {"r²SCAN+rVV10": [-5.18, -4.82], "HSE06+rVV10": [-5.58, -4.68]}}, "landing_from_below": {"height_A": -2.69, "nearest_neighbours_A": {"S": [2.21, 2.22, 2.22], "Mo": [2.66]}, "guest_hirshfeld_moment_muB": 0.03, "guest_bader_charge_e": 0.58, "largest_move_of_a_sheet_atom_A": 0.13, "cell_moment_muB": {"r²SCAN+rVV10": 1.0, "HSE06+rVV10": 1.0, "rev-vdW-DF2": 1.0, "RPBE": 1.0}, "highest_filled_and_lowest_empty_level_from_the_upper_vacuum_eV": {"r²SCAN+rVV10": [-5.33, -4.74], "HSE06+rVV10": [-5.8, -4.52]}}, "top_of_the_path": {"height_A": -0.07, "nearest_neighbours_A": {"Mo": [2.2, 2.2, 2.27], "S": [2.25, 2.47, 2.47, 2.48, 2.49]}, "guest_hirshfeld_moment_muB": 0.07, "guest_bader_charge_e": 0.21, "largest_move_of_a_sheet_atom_A": 0.5, "cell_moment_muB": {"r²SCAN+rVV10": 1.0, "HSE06+rVV10": 1.0, "rev-vdW-DF2": 1.0, "RPBE": 1.0}, "highest_filled_and_lowest_empty_level_from_the_upper_vacuum_eV": {"r²SCAN+rVV10": [-5.73, -5.06], "HSE06+rVV10": [-6.06, -4.86]}, "energy_of_bending_the_sheet_alone_eV": 3.45}, "path": {"about": "From above to below, in r²SCAN+rVV10, without the finer mesh. Energies count from the landing from above, and the images' include the smearing's entropy.", "steps": [{"minimum_eV": 0.0, "height_A": 1.81, "nearest_neighbours_A": {"Mo": [2.59, 2.59, 2.6]}}, {"hop": "climbed", "top_eV": 4.87, "images_height_A": [1.81, 1.8, 1.36, 0.69, -0.07, -0.73, -1.39, -2.04, -2.66], "images_eV": [0.0, 0.2, 1.09, 3.14, 4.87, 3.88, 2.59, 1.51, 1.21], "images_cell_moment_muB": [1.0, 1.0, 1.0, 1.0, 1.0, 1.0, 1.0, 1.0, 1.0]}, {"minimum_eV": 1.21, "height_A": -2.66, "nearest_neighbours_A": {"S": [2.19, 2.19, 2.19]}}, {"hop": "not climbed, as it looked far lower than the highest"}, {"minimum_eV": 0.95, "height_A": -2.69, "nearest_neighbours_A": {"S": [2.21, 2.22, 2.22], "Mo": [2.66]}}], "crosses_this_far_from_the_axis_A": 1.7, "higher_paths_tops_eV": [5.04, 5.38]}, "structures": {"about": "Cartesian positions in Å, from r²SCAN+rVV10, of the guest and of 24 of the sheet's atoms about its way.", "cell": [[14.276, 8.242, 0.0], [-14.276, 8.242, 0.0], [0.0, 0.0, 17.0]], "empty": ["Mo 3.14 -1.81 -0.03", "Mo 1.53 0.89 -0.08", "S 3.08 0.00 1.52", "S 3.16 0.02 -1.60", "Mo -1.53 0.89 -0.08", "S 0.00 0.00 -1.65", "S -1.54 2.67 1.52", "S -1.60 2.73 -1.60", "Mo 0.00 3.63 -0.03", "S 1.54 2.66 1.52", "S 1.60 2.73 -1.60", "Mo -1.58 -4.56 0.00", "Mo -3.14 -1.81 -0.03", "S -1.54 -2.66 1.52", "S -1.56 -2.75 -1.60", "Mo 1.58 -4.56 0.00", "Mo 0.00 -1.77 -0.08", "S 1.54 -2.66 1.52", "S 1.56 -2.75 -1.60", "S -4.72 -2.73 1.55", "S -4.76 -2.75 -1.55", "Mo -4.74 0.92 0.00", "S -3.08 0.00 1.52", "S -3.16 0.02 -1.60"], "landing_from_above": ["Cu -0.05 -0.04 1.74", "Mo 3.15 -1.83 -0.03", "Mo 1.55 0.90 -0.06", "S 3.09 -0.02 1.53", "S 3.17 0.01 -1.58", "Mo -1.58 0.96 -0.09", "S -0.01 -0.01 -1.61", "S -1.56 2.72 1.53", "S -1.60 2.78 -1.62", "Mo -0.01 3.65 -0.03", "S 1.53 2.69 1.54", "S 1.59 2.74 -1.59", "Mo -1.58 -4.57 0.00", "Mo -3.15 -1.82 -0.02", "S -1.53 -2.69 1.52", "S -1.60 -2.77 -1.60", "Mo 1.59 -4.58 -0.01", "Mo 0.04 -1.86 -0.11", "S 1.57 -2.71 1.53", "S 1.61 -2.78 -1.62", "S -4.73 -2.73 1.56", "S -4.76 -2.75 -1.54", "Mo -4.74 0.92 0.00", "S -3.08 0.02 1.52", "S -3.19 0.00 -1.60"], "landing_from_below": ["Cu 0.00 -1.87 -2.79", "Mo 3.17 -1.81 -0.05", "Mo 1.53 0.90 -0.08", "S 3.07 -0.01 1.52", "S 3.18 0.03 -1.59", "Mo -1.56 0.94 -0.12", "S -0.01 0.05 -1.67", "S -1.54 2.68 1.52", "S -1.61 2.78 -1.61", "Mo 0.00 3.64 -0.03", "S 1.52 2.66 1.53", "S 1.61 2.75 -1.59", "Mo -1.58 -4.58 -0.02", "Mo -3.16 -1.80 -0.04", "S -1.52 -2.67 1.47", "S -1.66 -2.80 -1.65", "Mo 1.59 -4.58 -0.02", "Mo 0.04 -1.83 -0.13", "S 1.55 -2.68 1.49", "S 1.66 -2.81 -1.66", "S -4.72 -2.72 1.56", "S -4.79 -2.75 -1.55", "Mo -4.75 0.92 0.00", "S -3.07 0.02 1.50", "S -3.20 0.02 -1.61"], "top_of_the_path": ["Cu -1.44 -0.83 -0.14", "Mo 3.22 -1.88 -0.05", "Mo 1.57 0.91 -0.07", "S 3.07 -0.04 1.52", "S 3.18 0.00 -1.58", "Mo -1.65 1.36 -0.16", "S 0.03 0.02 -1.62", "S -1.59 2.91 1.56", "S -1.62 3.02 -1.74", "Mo -0.02 3.73 -0.05", "S 1.50 2.68 1.52", "S 1.59 2.76 -1.58", "Mo -1.58 -4.61 0.00", "Mo -3.40 -1.96 0.01", "S -1.50 -2.73 1.47", "S -1.62 -2.83 -1.59", "Mo 1.68 -4.64 -0.03", "Mo 0.35 -2.11 -0.16", "S 1.72 -2.83 1.56", "S 1.81 -2.92 -1.74", "S -4.85 -2.80 1.64", "S -4.89 -2.83 -1.57", "Mo -4.78 0.94 0.00", "S -3.11 0.07 1.47", "S -3.26 0.01 -1.59"]}, "run_times": ["relaxation with r²SCAN+rVV10 in our DFT code (3 atoms): 6 s on 8 vCPUs (AMD EPYC).", "starting structures, relaxed by the learned potential PET-MAD-S 1.6 (80 atoms): 50 s on 4 vCPUs (AMD EPYC).", "r²SCAN+rVV10 relaxations in our DFT code, with searches for lower electronic states, 22 runs (80 to 81 atoms): 90 to 215 s each on 16 vCPUs (AMD EPYC).", "a search for resting places and paths, by the learned potential PET-MAD-S 1.6 (81 atoms): 1,219 s on 8 vCPUs (AMD EPYC).", "r²SCAN+rVV10 climbing elastic band in our DFT code, with a search for lower electronic states at its top, 3 runs (81 atoms): 707 to 859 s each on 16 vCPUs (AMD EPYC).", "single points in our DFT code, with searches for lower electronic states, by r²SCAN+rVV10, rev-vdW-DF2, RPBE, 5 runs (1 to 81 atoms): 31 to 501 s each on 16 vCPUs (AMD EPYC).", "HSE06+rVV10 single point in our DFT code, started from r²SCAN+rVV10's, with searches for lower electronic states, 5 runs (1 to 81 atoms): 22 to 41 s each on one H200.", "single points in our DFT code, with searches for lower electronic states, by r²SCAN+rVV10 (80 atoms): 227 s on 16 vCPUs (AMD EPYC).", "r²SCAN+rVV10 relaxation of the solid metal in our DFT code (1 atoms): 8 s on 8 vCPUs (AMD EPYC)."]}